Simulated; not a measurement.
{"formula": "MgAs2Se4", "space_group": "R-3m", "property": "relaxed structure and formation energy", "method": {"name": "r²SCAN+rVV10", "program": "our DFT code", "known_error": "On layered crystals in our tests, it missed measured formation enthalpies by 0.08 eV per atom and volumes by 1.9% on average. Its competing phases and elements may have used one too. Put on one zero, their energies agreed within 0.13 meV per atom in nine of ten, but about one magnetic run in fifty ended in another state."}, "notes": ["The hull is built from a list of measured and predicted phases of these elements, in the same method. Most of those were relaxed by a learned potential and then loosely by DFT, which in a few left the potential's cell as it was.", "A label such as Se1 counts that element's sites, in the structure's order.", "The formation energy is relative to hcp Mg, grey As and trigonal Se.", "Our list of phases has no other structure of this formula, so none was compared."], "caution": "Some of these results are doubtful; see the notes after them.", "structure": {"cell": {"a": 3.814, "c": 37.584}, "sites": [["Mg", "3a", 0, 0, 0], ["As", "6c", 0, 0, 0.4227], ["Se", "6c", 0, 0, 0.1267], ["Se", "6c", 0, 0, 0.2917]], "relaxed_in": "r²SCAN+rVV10", "before_relaxation": {"source": "a calculated one from the Alexandria database", "space_group": "R-3m", "cell": {"a": 3.857, "c": 40.128}, "sites": [["Mg", "3a", 0, 0, 0], ["As", "6c", 0, 0, 0.4177], ["Se", "6c", 0, 0, 0.1196], ["Se", "6c", 0, 0, 0.2938]]}}, "values": {"formation_energy_eV_per_atom": -0.467, "energy_above_hull_meV_per_atom": 52, "cohesive_energy_eV_per_atom": 3.14, "band_gap_eV": 0.87, "gap_is_direct": false, "least_direct_gap_eV": 0.92, "density_g_per_cm3": 5.15, "volume_Å3_per_atom": 22.55, "magnetic_order": "none", "dimensions_of_bonding": 2, "is_polar": false, "nearest_neighbours_Å": {"As–Se": 2.61, "Mg–Se": 2.7}, "neighbours": {"Mg": "6 Se at 2.70 Å [MgSe₆ octahedron]", "As": "6 Se (3 at 2.61 and 3 at 2.84 Å) [AsSe₆ octahedron, angles 84 to 94°]", "Se1": "3 As at 2.61 Å", "Se2": "3 Mg at 2.70 Å and 3 As at 2.84 Å"}, "shortest_distances_of_other_pairs_Å": {"Mg–Mg": 3.81}, "lowest_mixture_of_other_formulas": [{"formula": "As2Se3", "space_group": "P2_1/c", "share_of_atoms": 0.714, "formation_energy_eV_per_atom": -0.137, "structure_is_from": "the Materials Project"}, {"formula": "MgSe", "space_group": "Fm-3m", "share_of_atoms": 0.286, "formation_energy_eV_per_atom": -1.473, "structure_is_from": "the Materials Project"}], "energy_above_that_mixture_meV_per_atom": 52}, "repeats": [{"of": "relaxation and ground state", "report": ["VASP relaxed MgAs₂Se₄ again in r²SCAN+rVV10, from our DFT code's structure but with its own starting spins, with VASP's own PAW files and energies of the elements. Our DFT code's values are in brackets.", "It has space group R-3m, with a = 3.815 Å (3.814 Å), c = 37.573 Å (37.584 Å), and no atom shifted by more than 0.003 Å within the cell.", "Formation energy: −0.467 eV per atom (−0.467).", "Volume: 22.55 Å³ per atom (22.55).", "Gap: 0.86 eV (0.87)."], "run_times": {"this_calculation": ["The learned potential PET-OMat, finite-difference Hessian to precondition DFT's relaxation, 2 runs (7 atoms): 12 to 13 s each on 4 vCPUs (AMD EPYC)."]}}], "notes_on_the_results": {"notes": ["DFT reaches this structure both by itself and after a learned potential has taken the relaxation's first steps. No distortion of lower symmetry was looked for, except any that an order of spins or orbitals brings, so the crystal may be unstable against one.", "The strongest bonds, judged by their lengths, form layers, and the shortest contact between those is Se–Se at 3.72 Å.", "No moments survive from a start with parallel spins.", "The band gap is indirect, from a point near k = (0.02, 0.06, 0.03) to Γ. At their nearest, the two edges' k-points lie 0.13 Å⁻¹ apart. The least direct gap lies at Γ. Here k is in the reciprocal axes of the conventional cell.", "At its size, the gap in r²SCAN+rVV10 is typically 20 to 40% too narrow, by our tests, and can be under half the real one."]}, "run_times": {"relaxation_and_ground_state": ["The learned potential PET-MAD, first guess at the structure, which DFT may not use (7 atoms): 12 s on 4 vCPUs (AMD EPYC).", "Our DFT code, r²SCAN+rVV10 single point, 2 runs (7 atoms, spin-polarised): 9 s (64 k-points) and 11 s (100 k-points) on 4 vCPUs (AMD EPYC).", "Our DFT code, r²SCAN+rVV10 relaxation, 3 runs (7 atoms): from 10 s (100 k-points, 3 steps) to 19 s (128 k-points, 7 steps) on 4 vCPUs (AMD EPYC), summing to 40 s.", "Our DFT code, r²SCAN+rVV10 relaxation (7 atoms, 256 k-points, 5 steps): 9 s on 16 vCPUs (AMD EPYC).", "Our DFT code, r²SCAN+rVV10 single point with band energies, 3 runs (7 atoms, 128 k-points): from 9 s (bands at 22 k-points) to 16 s (bands at 89 k-points) on 4 vCPUs (AMD EPYC), summing to 34 s.", "Together these used 9.5 vCPU-minutes."]}}